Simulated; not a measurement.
{"formula": "UPtAl", "space_group": "P-62m", "property": "surface energy and work function", "of": {"face": "(1 1 -2 1)", "terminations": ["Al, with Pt at 0.11 Å beneath it as cut", "2 Pt, with 2 U at 0.19 Å beneath it as cut"]}, "method": {"name": "r²SCAN on a slab", "program": "dft", "known_error": "In our r²SCAN tests on four faces of Fe and Ni, work functions were 0.25 to 1.0 eV too low, and Fe's mean surface energy matched measurement; other magnets' are untested."}, "notes": ["The slab was started in the crystal's magnetic order, and no other was tried at the face.", "Its f electrons can settle in other orbitals than the crystal's, which isn't checked directly. In our tests that moved a metal's surface energy by about 0.1 J/m², and made an oxide's far too high.", "The surface stress is rough: in our test on one face of a metal, it went from 0.8 to 1.9 N/m with the mesh and the thickness.", "The moments are sizes, for each element's outermost atoms, however deep those lie. Each is within a sphere whose radius is about 0.4 of its atom's shortest bond, so a change in that bond at the face changes the value by that alone.", "The cut breaks 13.5 U–Al (3.16 to 3.35 Å), 10.5 U–Pt (2.94 to 3.08 Å), 7.5 Pt–Al (2.63 to 2.81 Å), 6.0 U–U (3.65 Å) and 3.0 Al–Al (2.86 Å) bonds per nm², for the two new faces together.", "The slab's two sides differ, so its energy and stress are their means, and any pair of numbers is in the order of the terminations.", "The slab is bare and stoichiometric. A learned potential (PET-OMat) chose its cut and starting positions, from which r²SCAN relaxed it, with its middle held. A reconstruction may have been missed, and no other thickness was tried.", "The values leave out spin–orbit coupling.", "The remaining notes are on the crystal's structure and ground state.", "A partly filled 5f shell has several states in r²SCAN, and a calculation can end in one that is up to 0.1 eV per atom above the lowest, with another gap and another ranking of the magnetic orders. In our tests, r²SCAN's volumes for metals with moments on uranium ran from 4% too small to 7% too large.", "DFT can miss strong correlation in the 5f bands of uranium, so the real states at the Fermi level may be quite different.", "r²SCAN can give a metal moments that are too large, or that the real one lacks, and can choose the wrong order."], "caution": "The crystal's structure or ground state is in some doubt; see the notes after the results.", "values": {"mean_surface_energy_J_per_m2": 1.39, "work_function_eV": [3.9, 3.37], "mean_tensile_surface_stress_averaged_over_directions_N_per_m": 1.5, "outer_atoms_move_out_from_slab_middle_A": [{"Al": -0.1}, {"Pt": -0.22}], "moment_within_spheres_of_topmost_atoms_μB": [{"U": 2.57}, {"U": 2.48}], "their_moment_within_spheres_in_the_crystal_μB": [{"U": 2.12}, {"U": 2.16}]}, "structure": {"cell": {"a": 7.077, "c": 4.129}, "sites": [["U", "3f", 0.4297, 0, 0], ["Pt", "1a", 0, 0, 0], ["Pt", "2d", "1/3", "2/3", 0.5], ["Al", "3g", 0.7676, 0, 0.5]], "relaxed_in": "r²SCAN", "starting_structure": "a calculated one from the Materials Project", "slab": {"atoms": 36, "thickness_A": 10.8, "surface_cell": {"a": 8.18, "b": 8.18, "gamma": 83.5}}}, "ground_state": {"method": "r²SCAN", "program": "dft", "energy_above_hull_meV_per_atom": 0, "magnetic_order": "antiferromagnetic"}, "notes_on_the_results": {"notes": ["The remaining notes are on the crystal's structure and ground state.", "The ground state's moments on uranium are the spins alone, without the orbital moments that spin–orbit coupling brings. The real moments on uranium, and their order, may be quite different, and in many such metals they vanish.", "In its magnetic order, a distortion strains the crystal by up to 0.4% and shifts atoms by up to 0.03 Å, which is averaged out in the structure that is given."]}, "run_times": {"this_property": ["The learned potential PET-OMat, first guess at the structure, which DFT may not use (18 atoms): 8 s on 4 vCPUs (Intel Xeon).", "The learned potential PET-OMat, screening and relaxations of candidate slabs, 4 runs: from 25 s (at most 96 atoms, 1 face) to 1.8 min (at most 96 atoms, 9 faces) on 16 vCPUs (Intel Xeon), summing to 4.1 min.", "r²SCAN relaxation in a fixed cell, 3 runs (spin-polarised, cell with vacuum, 6 steps): from 5.4 min (36 atoms, 25 k-points) to 12 min (54 atoms, 18 k-points) on 16 vCPUs (Intel Xeon), summing to 25 min.", "r²SCAN single point, 6 runs (spin-polarised): from 1.9 min (18 atoms, 539 k-points) to 18 min (54 atoms, 40 k-points, cell with vacuum) on 16 vCPUs, summing to 41 min.", "Together these used 19 vCPU-hours.", "These runs were for 3 cuts of its faces together."]}}